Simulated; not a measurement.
{"step": "CHNH* → CNH* + H*", "face": "δ-Ni₂Si(100)", "about": "Part of a network of reactions for the thermal atomic layer deposition of Ni2Si on itself. The slab was cut from the crystal at rev-vdW-DF2's lattice (a = 5.016, b = 3.715, c = 7.040 Å), and is 6.9 Å thick, with its lowest 44% of atoms held and Ni outermost. In rev-vdW-DF2 it had the lowest surface energy, by only 1 to 3%, of 57 endings of 9 low-index faces that aren't polar, each in its smallest cell, at chemical potentials midway between those of the film's equilibria with its two neighbouring solids. In rev-vdW-DF2's tests of this slab with Cl, CO and an adatom, a finer k-mesh than the energies' moved an energy of adsorption by up to 0.007 eV (0.5%), a wider cell (where the site was the same) by 0.009 eV (0.7%), and more held layers by 0.07 eV (5.0%), where the percentages are of those energies' mean size. The film is taken to be this form of the crystal, though it may grow in another, or be amorphous.", "method": "Plane-wave PAW DFT in our DFT code. rev-vdW-DF2 made the structures and vibrations, from starts that learned potentials proposed, and r²SCAN+rVV10, optB88-vdW and RPBE are single points on those structures. optB88-vdW is close kin to rev-vdW-DF2, so their agreement shows little, and RPBE has no dispersion, so it binds large fragments too weakly. A star marks what is adsorbed. Each fragment is alone in its cell on a clean face, where a film that grows is crowded and rough. Energies are electronic, with no zero-point energy unless they say so. The slab is Ni48Si24, with its lowest 32 atoms held, in a cell of 1.05 nm² by 22.5 Å, with a dipole correction. Its k-mesh is 2×2 shifted for structures and 3×3 for energies, which are extrapolated from a Gaussian smearing of 0.2 eV. Each energy had a search for lower electronic states. rev-vdW-DF2's also tested for a magnet, and the other methods have spin only where it found one. Wavenumbers are with the slab held still, so by the reduced mass the stretch of a bond to one of its atoms is too low, by up to about half where that atom is much the lighter. Reactants and products are each at their lowest found, and apart, from runs that aren't among those timed here. Atoms count as bonded within 1.22 times the sum of their covalent radii plus 0.1 Å, and hollows of different stacking aren't told apart.", "search": "The learned potential PET-MAD began 18 scans and 40 guesses with the bonds half made, and refined the lowest, which it also tried at 24 other places. Another learned potential climbed from 32 copies of the lowest tops. DFT tried 3 of the lowest paths, and a lower one may exist. Moves between sites and conformers are taken to be faster than the step. One calculator jumped between all these structures, which is the likely cause of any warning on its trajectory's energy.", "known_errors": ["Against 15 barriers of small molecules on Ru, Rh, Ir and NiAl, derived from measurements (three are those of functionals that match molecular beams, one of them RPBE), the mean absolute error was 0.41 eV (46% of the mean size) in rev-vdW-DF2, 0.50 (55%) in r²SCAN+rVV10, 0.35 (39%) in optB88-vdW and 0.16 (18%) in RPBE. On average rev-vdW-DF2 put the 7 from the gas 0.56 eV (77%) too low, the 5 splittings on the surface 0.29 eV (31%) too low and the 3 recombinations 0.28 eV (22%) too high. In rev-vdW-DF2, 29 differences between them of over 0.2 eV (0.87 on average) were 58% off, and 86% had the right sign. So rev-vdW-DF2 missed our pass mark (0.2 eV and 25%, with differences under 50% off and 85% right in sign). RPBE met it. Trends between faces are barely tested. No measured case had a halogen, a precursor or a large ligand, or was on Mo or a silicide.", "A random 162 steps were searched again on PET-MAD alone, about three times as hard and from another seed. In rev-vdW-DF2 its top was over 0.1 eV lower (about 14% of a typical barrier) in 24, and that much higher in 11. Only 10 of the lower ones were converged saddles that lead to the products, and those were at most 0.5 eV lower.", "As a test of the program alone, VASP made r²SCAN+rVV10 single points on the same structures for 1099 steps of smaller fragments without spin. Its barriers differed from our DFT code's by a mean 0.004 eV (0.6% of their mean size), and by at most 0.03."], "outcome": "The top is a saddle that was converged on DFT's forces, with a negative curvature along its mode. DFT relaxations from its two sides gave the structures before and after it. Those could stop at 0.05 eV/Å, so either may be a shelf and no true minimum.", "top_above_the_reactants_eV": {"rev-vdW-DF2": 1.02, "r²SCAN+rVV10": 1.05, "optB88-vdW": 1.1, "RPBE": 0.92, "range": "0.18 eV, 18% of their mean size (0.08 eV without RPBE)"}, "reaction_energy_eV": {"rev-vdW-DF2": 0.32, "r²SCAN+rVV10": 0.26, "optB88-vdW": 0.4, "RPBE": 0.35, "range": "0.14 eV, 42% of their mean size (0.14 eV without RPBE)", "signs": "agree"}, "rates": {"about": "By transition-state theory, at kT/h over the highest in free energy of the top and the two sides, with no tunnelling, diffusion or count of equivalent paths. Where two fragments meet, a constant is per site, and is to be multiplied by both coverages. The adsorbate's atoms vibrate harmonically on a rigid slab, with imaginary modes and those under 50 cm⁻¹ raised to that, which understates the entropy of what is loosely bound.", "°C": [200, 300, 400], "forward": {"rev-vdW-DF2_zero_point_change_to_the_top_eV": -0.19, "rev-vdW-DF2_prefactor_over_the_top_at_300_°C_per_s": "6.8e+13", "log10_rate_constant_per_s": {"rev-vdW-DF2": [4.8, 6.5, 7.7], "r²SCAN+rVV10": [4.5, 6.2, 7.5], "optB88-vdW": [4.0, 5.8, 7.1], "RPBE": [5.9, 7.4, 8.5], "range": [1.9, 1.6, 1.4], "range_without_RPBE": [0.8, 0.7, 0.6]}}, "backward": {"rev-vdW-DF2_zero_point_change_to_the_top_eV": -0.02, "rev-vdW-DF2_prefactor_over_the_top_at_300_°C_per_s": "2.3e+13", "log10_rate_constant_per_s": {"rev-vdW-DF2": [6.1, 7.4, 8.3], "r²SCAN+rVV10": [5.1, 6.6, 7.6], "optB88-vdW": [6.1, 7.4, 8.3], "RPBE": [7.5, 8.6, 9.3], "range": [2.4, 2.0, 1.7], "range_without_RPBE": [1.0, 0.8, 0.7]}}}, "in_rev-vdW-DF2": {"apart": {"CHNH*": "C to 1 Ni; N to 1 Ni", "CNH*": "C to 1 Ni; N to 1 Ni", "H*": "H to 2 Ni"}, "along_the_path": {"before": {"eV_against_the_top_on_the_structures_mesh": -0.06, "parting_C1–H2_Å": 1.25, "bonded": "C to 2 Ni; H to 1 Ni"}, "top": {"eV_against_the_top_on_the_structures_mesh": 0.0, "parting_C1–H2_Å": 1.56, "bonded": "C to 2 Ni; H to 1 Ni"}, "after": {"eV_against_the_top_on_the_structures_mesh": -0.38, "parting_C1–H2_Å": 2.78, "bonded": "C to 2 Ni; H to 1 Ni and 1 Si"}}, "at_the_top": {"bonds_to_the_slab_Å": {"C1–Ni(s)": [1.83, 2.04], "H2–Ni(s)": [1.51]}, "own_bonds_Å": {"C1–N3": 1.23, "N3–H4": 1.02}, "bader_charge_e": -0.26, "bader_charges_e": {"C1": 0.55, "H2": -0.03, "N3": -1.19, "H4": 0.42}, "work_function_eV": {"clean": 4.95, "with_it": 4.92}, "d_band_centre_of_the_bonded_atoms_when_clean_eV": -1.48, "largest_move_of_a_slab_atom_Å": 0.32, "wavenumbers_cm-1": "576i 54 152 260 344 403 488 570 836 1735 1912 3409", "structure_Å": "C1 0.00 0.00 1.37; H2 -1.04 -1.13 1.62; N3 0.36 0.40 2.47; H4 1.05 1.15 2.58; Ni(s) 0.74 0.77 -0.38; Ni(s) -0.92 -0.98 0.12"}}, "run_times": ["a search for a fragment's poses with the learned potential PET-MAD (76 atoms): 144 s on 16 vCPUs (AMD EPYC).", "a search for a step's saddles with the learned potential PET-MAD (76 atoms): 969 s on 16 vCPUs (Intel Xeon).", "rev-vdW-DF2 search for a saddle and its ends in our DFT code, with the learned potential PET-MAD choosing the steps, 2 runs (76 atoms): 425 to 537 s each on 16 vCPUs (Intel Xeon).", "rev-vdW-DF2 relaxation of a slab in our DFT code (72 atoms): 23 s on 16 vCPUs (AMD EPYC).", "rev-vdW-DF2 single point on a slab in our DFT code, with a search for lower electronic states, 3 runs (72 to 76 atoms): 21 to 223 s each on 16 vCPUs (AMD EPYC).", "r²SCAN+rVV10 single point on a slab in our DFT code, with a search for lower electronic states, 2 runs (72 to 76 atoms): 89 to 107 s each on 16 vCPUs (AMD EPYC).", "optB88-vdW single point on a slab in our DFT code, with a search for lower electronic states, 2 runs (72 to 76 atoms): 32 to 40 s each on 16 vCPUs (AMD EPYC).", "RPBE single point on a slab in our DFT code, with a search for lower electronic states, 2 runs (72 to 76 atoms): 26 to 60 s each on 16 vCPUs (AMD EPYC).", "searches for saddles and their ends with a learned potential, and not DFT (76 atoms): 19 s on one shared H100.", "rev-vdW-DF2 force constants of an adsorbate by finite differences in our DFT code (76 atoms): 412 s on 16 vCPUs (Intel Xeon)."]}